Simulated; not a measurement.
{"formula": "Zr5In4Ga", "space_group": "P4/mmm", "property": "electric field gradients and quadrupole couplings", "method": {"name": "r²SCAN", "program": "dft", "known_error": "In our tests on 74 crystals, 83 quadrupole couplings of various elements lay typically 10% from the measured ones, and within 25% four times in five, though small ones can be far off."}, "notes": ["The gradients are for atoms at rest. Vzz is the tensor's principal value of largest size. A coupling is the size of eQVzz/h, for the isotope's tabulated quadrupole moment Q (Stone, IAEA, INDC(NDS)-0833, 2021). A site's number counts its element's sites in the structure's order.", "Spin–orbit coupling is left out, which can move the gradients at and beside In. In our tests it moved some heavy elements' by next to nothing, and Bi's in Bi₂Se₃ by over half."], "values": {"sites": {"Zr1": {"Vzz_1e21_V_per_m2": 5.41, "asymmetry": 0.0, "isotope": "91Zr", "quadrupole_coupling_size_MHz": 23.0, "highest_NQR_line_MHz": 6.9}, "Zr2": {"Vzz_1e21_V_per_m2": 5.11, "asymmetry": 0.0, "isotope": "91Zr", "quadrupole_coupling_size_MHz": 21.8, "highest_NQR_line_MHz": 6.53}, "Zr3": {"Vzz_1e21_V_per_m2": 3.76, "asymmetry": 0.0, "isotope": "91Zr", "quadrupole_coupling_size_MHz": 16.0, "highest_NQR_line_MHz": 4.8}, "In1": {"Vzz_1e21_V_per_m2": -14.7, "asymmetry": 0.0, "isotope": "115In", "quadrupole_coupling_size_MHz": 274, "highest_NQR_line_MHz": 45.6}, "In2": {"Vzz_1e21_V_per_m2": -14.4, "asymmetry": 0.0, "isotope": "115In", "quadrupole_coupling_size_MHz": 268, "highest_NQR_line_MHz": 44.7}, "Ga": {"Vzz_1e21_V_per_m2": -9.68, "asymmetry": 0.0, "Vzz_axis": "along c", "isotope": "69Ga", "quadrupole_coupling_size_MHz": 40.0, "highest_NQR_line_MHz": 20.0}}}, "structure": {"cell": {"a": 3.125, "c": 21.821}, "sites": [["Zr", "1a", 0, 0, 0], ["Zr", "2g", 0, 0, 0.2038], ["Zr", "2g", 0, 0, 0.4123], ["In", "2h", 0.5, 0.5, 0.1023], ["In", "2h", 0.5, 0.5, 0.3071], ["Ga", "1d", 0.5, 0.5, 0.5]], "relaxed_in": "r²SCAN", "starting_structure": "a calculated one from the Alexandria database"}, "ground_state": {"method": "r²SCAN", "program": "dft", "energy_above_hull_meV_per_atom": 27, "magnetic_order": "none"}, "notes_on_the_results": {"notes": ["By Löwdin's projections, Ga's p orbital along the axis of Vzz holds 0.95 electrons, and the two across it 0.72 each on average. These counts move charge from anions to cations, so they compare only between sites with like neighbours, and to about 0.03 electron. In our tests such counts followed large changes of a gradient, but not always those of about 10%.", "At Zr1, Zr2, Zr3, In1 and In2, a coarser mesh of k-points may change the gradient by up to a quarter, or by 0.04 × 10²¹ V/m² where it is small."]}, "run_times": {"this_property": ["r²SCAN single point with electric field gradients (10 atoms, 2,028 k-points): 20 s on 16 vCPUs (AMD EPYC).", "r²SCAN single point with electric field gradients (10 atoms, 800 k-points): 40 s on 4 vCPUs (AMD EPYC).", "r²SCAN single point (10 atoms, 484 k-points): 28 s on 4 vCPUs (AMD EPYC).", "Together these used 9.9 vCPU-minutes."]}}